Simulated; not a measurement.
{"formula": "LaZn9In2", "space_group": "R-3m", "property": "optical response and colour of a metal", "method": {"name": "r²SCAN", "program": "dft", "known_error": "In our tests on 21 metals, its reflectance near 633 nm missed the measured one by 4 percentage points in the median, but by 19 to 28 in copper, TiN and AuAl₂, and in an earlier test by 38 in VN."}, "notes": ["The spectrum is that of independent particles, without local fields or spin–orbit coupling. The free electrons' damping isn't calculated, but taken as 0.1 eV. The transitions between bands are smeared by 0.1 eV, and their lifetimes, which would smooth peaks and dips, are left out.", "A reflectance is a flat surface's at normal incidence, and the colour is that of its mirror reflection in daylight. They and ε are means over polarisations. The film is free-standing and has that mean ε, and the sunlight is AM1.5G. The sphere is far smaller than the wavelength, and a value for a range is a mean over photon energy. The dip is the lowest clear local minimum from 390 to 750 nm, and its place is only rough.", "r²SCAN misplaces the f levels of La, so the transitions from or to them are unreliable.", "The lowest plasmon is taken as the first energy at which ε₁ rises through zero with an ε₂ under 2, or under 5 if that zero is sharp. The strongest peak of energy loss can lie far higher. Over 8 eV ε₁ often grazes zero, so the plasmon can be many eV wide, and another zero could have counted. Its energy hasn't been tested against measurement."], "values": {"unscreened_plasma_energy_of_free_electrons_eV": 4.99, "least_unscreened_plasma_energy_over_polarisations_eV": 3.98, "polarisation_of_plasmon_and_onset": "across c", "lowest_plasmon_eV": 11.97, "interband_onset_eV": null, "reflectance_percent": {"450 nm": 75, "550 nm": 77, "633 nm": 76, "650 nm": 76}, "permittivity_at_633_nm": {"ε1": -24, "ε2": 32}, "dip_in_reflectance": {"wavelength_nm": 420, "reflectance_percent": 72}, "interband_ε2": {"0.5 eV": 171, "0.75 eV": 123, "1 eV": 80, "1.25 eV": 55, "1.5 eV": 49, "2 eV": 31, "3 eV": 15, "5 eV": 3.0}, "plasmonic_quality_−ε1/ε2_at_633_nm": 0.74, "colour_CIELAB": {"L*": 90, "a*": -1, "b*": 1, "C*": 2}, "sunlight_absorbed_by_an_opaque_piece_percent": 23, "daylight_through_a_10_nm_film_percent": 12, "width_of_hyperbolic_range_eV": 0.0, "absorption_of_a_small_sphere_in_water_um2_per_um3": {"400 to 700 nm": 8.2, "700 to 1350 nm": 2.1}, "mean_interband_ε2_from_800_to_2500_nm": 90}, "structure": {"cell": {"a": 5.431, "c": 24.939}, "sites": [["La", "3a", 0, 0, 0], ["Zn", "3b", 0, 0, 0.5], ["Zn", "6c", 0, 0, 0.3318], ["Zn", "18h", 0.1655, 0.8345, 0.2484], ["In", "6c", 0, 0, 0.1393]], "relaxed_in": "r²SCAN", "starting_structure": "a calculated one from the Alexandria database"}, "ground_state": {"method": "r²SCAN", "program": "dft", "energy_above_hull_meV_per_atom": 120, "magnetic_order": "none"}, "notes_on_the_results": {"notes": ["The free electrons' plasma energy is 4.99 eV (5.4 across c and 4.0 along c). The plasmon is given for light polarised across c, where the crystal conducts best. With the transitions between bands, the lowest plasmon lies at 11.97 eV, where that polarisation's ε₁ rises through zero and ε₂, with the free electrons' part, is 0.55.", "For light polarised across c, the ε₂ of the transitions between bands is already over 1 at 0.3 eV, the lowest energy that is looked at, so no onset is given. A clear window, in which it stays under 1 just above the plasmon, is looked for only where the plasmon lies under 5 eV.", "At 633 nm, depending on the polarisation, it reflects 78% across c and 72% along c, a contrast of 6 points.", "The absorption of a small sphere of it in water has no strong, clear peak between 0.5 and 5 eV, but rises to 78 μm² per μm³ by 5 eV. The sphere's plasmon needs ε₁ near −3.5 and a small ε₂.", "From 0.41 eV to 0.85 eV, ε₁ is negative for one polarisation and positive for another. But to count as hyperbolic it has to be larger in size than ε₂ in both, and no such range is 0.05 eV wide. Within that stretch it comes nearest at 0.49 eV, where ε is −70 + 224i across c and 5.3 + 130i along c."]}, "run_times": {"this_property": ["r²SCAN single point with independent-particle optics (12 atoms, 320 k-points, 150 bands, k·p interpolation between the k-points): 3.6 min on 4 vCPUs (Intel Xeon)."]}}